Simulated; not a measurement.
{"formula": "MgMn2O4", "space_group": "Cm", "property": "surface energy and band edges", "of": {"face": "(1 1 0)", "terminations": ["Mn, with 4 O at 0.72 Å beneath it as cut", "Mn, with Mg at 0.60 Å beneath it as cut"]}, "method": {"name": "r²SCAN+U (U = 1.7 eV on Mn) on a slab", "program": "dft"}, "notes": ["The cut breaks 13.0 Mn–O (1.93 to 2.19 Å) and 3.2 Mg–O (2.02 Å) bonds per nm², for the two new faces together.", "The slab's two sides differ, so its energy and stress are their means, and any pair of numbers is in the order of the terminations.", "The slab is bare and stoichiometric. A learned potential (PET-OMat) chose its cut and starting positions, from which r²SCAN+U relaxed it, with its middle held.", "The remaining notes are on the crystal's structure and ground state.", "In our tests on oxides, the gap in r²SCAN with a U missed measured ones by 0.5 eV on average, and was about as often too wide as too narrow.", "r²SCAN+U can choose the wrong magnetic order, or give one to a crystal that really has none."], "caution": "Some of these results are doubtful; see the notes after them.", "structure": {"cell": {"a": 10.19, "b": 6.014, "c": 6.002, "beta": 125.16}, "sites": [["Mg", "2a", 0, 0, 0], ["Mg", "2a", 0.3756, 0, 0.6034], ["Mn", "2a", -0.0001, 0, 0.5021], ["Mn", "2a", 0.6223, 0, 0.3965], ["Mn", "4b", 0.2491, 0.2497, 0.0013], ["O", "2a", 0.2278, 0, 0.714], ["O", "2a", 0.2447, 0, 0.2005], ["O", "2a", 0.7564, 0, 0.8075], ["O", "2a", 0.773, 0, 0.2867], ["O", "4b", 0.0136, 0.2249, 0.7494], ["O", "4b", 0.4838, 0.2796, 0.2508]], "relaxed_in": "r²SCAN+U (U = 1.7 eV on Mn)", "starting_structure": "a calculated one from the Alexandria database", "slab": {"atoms": 140, "thickness_A": 24.4, "surface_cell": {"a": 5.98, "b": 10.31, "gamma": 91.0}}}, "values": {"mean_surface_energy_J_per_m2": null, "ionisation_energy_eV": null, "electron_affinity_eV": null}, "ground_state": {"method": "r²SCAN+U", "program": "dft", "energy_above_hull_meV_per_atom": 18, "magnetic_order": "antiferromagnetic"}, "notes_on_the_results": {"notes": ["The slab, or the cell that it's set against, may not have kept the crystal's state of spins and orbitals, since the slab has under a quarter of that cell's gap. So its figures are unreliable, and none is given as a value.", "In the slab's middle, the orbitals that have a U started from the crystal's own filling. Near its faces they went on from a thinner slab's, which had started from that too. The free atoms were slightly shaken. Some or all of the outer Mn ions ended in another filling than the crystal's. The outer ions' other fillings weren't searched, and one may lie lower.", "The remaining notes are on the crystal's structure and ground state.", "The crystal lies 18 meV per atom above another structure of this formula, a measured one (COD 1528844) in space group I4_1/amd."], "on_the_method": {"known_error": "None applies, since it gives no value."}}, "run_times": {"this_property": ["The learned potential PET-OMat, first guess at the structure, which DFT may not use (28 atoms): 10 s on 4 vCPUs (Intel Xeon).", "The learned potential PET-OMat, screening and relaxations of candidate slabs, 4 runs: from 2.5 min (at most 96 atoms, 1 face) to 5.3 min (at most 200 atoms, 6 faces) on 16 vCPUs (AMD EPYC), summing to 16 min.", "r²SCAN+U single point, 30 runs (spin-polarised): from 26 s (28 atoms, 120 k-points) to 26 min (84 atoms, 60 k-points, cell with vacuum) on 16 vCPUs, summing to 3.5 h.", "r²SCAN+U single point, 10 runs (140 atoms, spin-polarised, cell with vacuum): from 11 min (60 k-points) to 38 min (50 k-points) on 32 vCPUs, summing to 3.9 h.", "r²SCAN+U relaxation in a fixed cell, 19 runs (spin-polarised): from 1.8 min (28 atoms, 105 k-points, 7 steps) to 22 min (140 atoms, 12 k-points, cell with vacuum, 7 steps) on 16 vCPUs, summing to 2.6 h.", "r²SCAN+U relaxation in a fixed cell, 3 runs (140 atoms, spin-polarised, cell with vacuum): from 22 min (18 k-points, 13 steps) to 34 min (28 k-points, 8 steps) on 32 vCPUs (Intel Xeon), summing to 87 min.", "HSE06 single point with band energies (28 atoms, 24 k-points, bands at 1 k-point, spin-polarised): 64 s on 16 vCPUs (AMD EPYC).", "r²SCAN+U single point with band energies (28 atoms, 24 k-points, bands at 1 k-point, spin-polarised): 40 s on 4 vCPUs (Intel Xeon).", "r²SCAN+U single point with band energies, 5 runs (spin-polarised): from 24 s (28 atoms, 64 k-points, bands at 1 k-point) to 35 min (140 atoms, 15 k-points, bands at 22 k-points, cell with vacuum) on 16 vCPUs, summing to 89 min.", "r²SCAN+U single point with band energies, 2 runs (140 atoms, spin-polarised, cell with vacuum): 17 min (45 k-points, bands at 17 k-points) and 31 min (60 k-points, bands at 22 k-points) on 32 vCPUs (Intel Xeon).", "HSE06 single point, unfinished, 2 runs (84 atoms, 8 k-points, spin-polarised, cell with vacuum): 13 h each on 32 vCPUs (Intel Xeon).", "HSE06 single point, 4 runs (84 atoms, 6 k-points, spin-polarised, cell with vacuum): 64 min to 3.0 h each on 32 vCPUs, summing to 8.9 h.", "Together these used 1407 vCPU-hours.", "These runs were for 7 cuts of its faces together."]}}